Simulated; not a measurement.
{"stack_from_the_bottom_up": "Ru(0001) | Cu2Al3(11-20)", "subject": "The electrical resistance and the adhesion of a clean, sharp join of two conductors, as at the floor of a via in a chip's wiring.", "series": ["Sharp joins with Ru(0001) (what changes is the other conductor, and with it the match of the lattices)", "Sharp joins with Cu2Al3(11-20) (what changes is the other conductor, and with it the match of the lattices)"], "method": {"structure": "Plane-wave PAW r²SCAN in our DFT code, at 0 K, with a smooth cutoff centred on 450 eV and no spin–orbit coupling. The slab has 105 atoms and 70 Å², with vacuum beyond it and a dipole correction. Its crystals share one plane lattice, at which each bulk was relaxed along the normal. Each lead's outer planes keep that bulk's spacing, and the upper ones move as one block. The rest was relaxed with 12 k-points in the plane and 0.2 eV of Gaussian smearing, without spin.", "search": "The learned potentials PET-MAD-XS and PET-MAD proposed forms, in 360 relaxations and short anneals. Those varied each crystal's translation and twin, and the number of each lead's atoms at its face (by whole formula units), which come from or go to its bulk. 2 of 2 independent searches ended within 0.01 J/m² of PET-MAD's lowest. r²SCAN relaxed 6 forms, and the lowest that kept both leads' crystals whole is given. The faces, their terminations and orientation, and the repeat were chosen, and not searched. The interfaces were kept sharp, so mixing and reaction weren't tried.", "resistance": "Landauer transmission at zero bias between two semi-infinite perfect crystals, from plane-wave PAW DFT in our DFT code, in r²SCAN, PBEsol and LAK (the meta-GGA of Lebeda, Aschebrock and Kümmel), all on one structure. The junction's potential comes from a slab of 210 atoms, with about 15 Å or more of each crystal, k-points that span 38 Å or more, a Gaussian smearing of 0.1 eV and no search for lower electronic states. Each crystal's potential comes from a bulk run of its own. The plane waves fade out smoothly around 450 eV in r²SCAN, 360 eV in PBEsol and 570 eV in LAK. The conductance per area, G, is averaged over the electrons' energies at 300 K, with the atoms at rest, and is summed over 72 inequivalent k-points in r²SCAN, on a fixed mesh of 14×10. With G₁ and G₂ the perfect crystals' ballistic conductances, the specific resistance is 1/G − (1/G₁ + 1/G₂)/2, a formula that takes the arriving electrons' directions to be randomised. 1 fΩ m² is 10⁻¹⁵ Ω m².", "adhesion": "The work of adhesion parts two materials. A bare lead is left with a perfect, pure face, for which any atoms come from or go to its bulk. Each half keeps the stack's plane lattice, and was shaken and relaxed by r²SCAN, with no search for reconstructions. The energies are single points with 26 k-points and 0.15 eV of smearing, extrapolated to none, each with a search for lower electronic states, which tries other magnetic orders in r²SCAN only. PBEsol and RPBE use r²SCAN's structures, scaled evenly to their own mean volume of the two leads."}, "checks_and_errors": {"resistance": "This method missed its lab check. On sharp joins of 27 pairs of elemental metals, the main method differed from the resistances measured in cold, mostly sputtered multilayers by a factor of 1.8 on average, with 16 too high, and several off by over threefold. A magnet counted by a quarter of the sum of its two spins' resistances. Without the 4 pairs that mix most in those samples the mean factor was 1.6. Where two pairs' measurements differ by over 75%, it ordered them rightly 83% of the time. Through a layer of h-BN it was many orders of magnitude under the one measurement, whose transferred sheet may not have been in clean contact. We found no usable measurement for a conducting liner, a residue or a compound's join. As a second code, SIESTA with TBtrans repeated 88 of our smaller junctions in PBEsol, on the same structures and by the same formula. Of those, 53 had a liner or residue, and 81 were drawn at random. It gave no result on 2 more. It hadn't finished 2 more. Our DFT code's whole resistance differed from SIESTA's by a median 1.9%, and by at most 17%.", "adhesion": "Works of adhesion missed our lab check, on 12 similar pairs, nearly all with Cu. Clean cells at 0 K differed from the measurements, most of which were made hot, by 99% of their size on average (10 too high).", "our_tests_of_these_stacks": "In 12 stacks, longer leads with refined k-points moved the resistance by under 4%, but by 9% through graphene. In eight, denser k-points moved the work by under 1%. Relaxing 4 Å more of each lead moved the work by up to 3%, and the resistance by up to 4% in six joins and by 5, 9 and 21% through three crystalline films. In 12 joins drawn at random, a search of twice the effort from another seed found a form over 0.01 J/m² lower once, by 0.02 J/m². Another orientation can change both values far more. ", "limits": "A real join is often rough, mixed or contaminated. A small repeat has no widely spaced misfit dislocations, and fixes the crystals' orientation and strain."}, "layers_in_r²SCAN": {"lower Ru": {"crystal": "hcp", "surface_cells": 11, "principal_strains_in_the_plane_percent": [2.0, -1.1], "strain_along_the_normal_percent": -0.2}, "upper Cu2Al3": {"crystal": "D513", "surface_cells": 2, "principal_strains_in_the_plane_percent": [1.1, -1.9], "strain_along_the_normal_percent": -0.2, "least_angle_between_its_closest_rows_and_those_of_the_crystal_below_deg": 1}, "atoms_added_to_the_lower_and_the_upper_lead's_perfect_face": [0, 0]}, "resistance": {"by_method": {"r²SCAN": {"specific_resistance_fOhm_m2": 3.28, "conductance_per_fOhm_m2": 0.2224, "perfect_crystal's_ballistic_conductance_per_fOhm_m2": {"lower Ru": 1.69, "upper Cu2Al3": 0.545}, "percent_of_channels_reflected": {"lower Ru": 86.8, "upper Cu2Al3": 59.2}, "percent_that_must_reflect_for_want_of_a_channel_at_the_same_wavevector_of_this_cell": {"lower Ru": 68.0, "upper Cu2Al3": 0.0}, "change_in_the_resistance_on_every_other_k_point_percent": 1.4}, "PBEsol": {"specific_resistance_fOhm_m2": 3.21, "conductance_per_fOhm_m2": 0.2286, "perfect_crystal's_ballistic_conductance_per_fOhm_m2": {"lower Ru": 1.68, "upper Cu2Al3": 0.581}, "percent_of_channels_reflected": {"lower Ru": 86.4, "upper Cu2Al3": 60.6}, "percent_that_must_reflect_for_want_of_a_channel_at_the_same_wavevector_of_this_cell": {"lower Ru": 65.0, "upper Cu2Al3": 0.0}, "change_in_the_resistance_on_every_other_k_point_percent": 1.0}, "LAK": {"specific_resistance_fOhm_m2": 3.26, "conductance_per_fOhm_m2": 0.2232, "perfect_crystal's_ballistic_conductance_per_fOhm_m2": {"lower Ru": 1.69, "upper Cu2Al3": 0.539}, "percent_of_channels_reflected": {"lower Ru": 86.8, "upper Cu2Al3": 58.6}, "percent_that_must_reflect_for_want_of_a_channel_at_the_same_wavevector_of_this_cell": {"lower Ru": 68.0, "upper Cu2Al3": 0.0}, "change_in_the_resistance_on_every_other_k_point_percent": 1.2}}, "range_across_methods_as_percent_of_their_mean": 2.1, "what_it_adds_to_a_via_of_10_by_10_nm_in_r²SCAN_ohm": 32.8, "specific_resistance_if_the_join_scattered_every_electron_at_random_from_r²SCAN's_leads_fOhm_m2": 1.21}, "adhesion": {"lower Ru | upper Cu2Al3": {"work_of_adhesion_J_m2": {"r²SCAN": 3.81, "PBEsol": 4.0, "RPBE": 3.19}, "work_functions_of_the_parted_faces_in_r²SCAN_eV": {"lower half": 4.94, "upper half": 4.52}}}, "other_low_forms": [{"r²SCAN_energy_over_the_given_form_J_m2": 0.021, "r²SCAN_specific_resistance_fOhm_m2": 3.34}], "with_copper_for_comparison": {"Cu(111) | Ru(0001)": {"specific_resistance_fOhm_m2": {"r²SCAN": 1.05, "PBEsol": 1.06, "LAK": 1.04}, "work_of_adhesion_J_m2": {"r²SCAN": 3.33, "PBEsol": 3.56, "RPBE": 2.57}}, "Cu(111) | Cu2Al3(11-20)": {"specific_resistance_fOhm_m2": {"r²SCAN": 1.1, "PBEsol": 1.03, "LAK": 1.11}, "work_of_adhesion_J_m2": {"r²SCAN": 2.49, "PBEsol": 2.64, "RPBE": 1.89}}}, "bonds_and_charges_in_r²SCAN": {"lower Ru | upper Cu2Al3": {"spacing_of_the_two_first_layers_A": 2.14, "their_ranges_of_heights_A": [0.14, 0.24], "pairs_of_the_two_materials": {"Ru-Al": {"shortest_A": 2.47, "within_3.19_A": {"per_nm2": 25.6, "mean_A": 2.62}}, "Ru-Cu": {"shortest_A": 2.57, "within_3.32_A": {"per_nm2": 17.1, "mean_A": 2.74}}}, "atoms_at_the_interface": {"lower Ru": {"Ru": {"atoms": 11, "mean_bader_charge_e": -0.47}}, "upper Cu2Al3": {"Al": {"atoms": 6, "mean_bader_charge_e": 1.68}, "Cu": {"atoms": 4, "mean_bader_charge_e": -1.39}}}}, "the leads' deeper relaxed planes": {"lower Ru": {"Ru": {"atoms": 22, "mean_bader_charge_e": 0.01}}, "upper Cu2Al3": {"Al": {"atoms": 12, "mean_bader_charge_e": 1.48}, "Cu": {"atoms": 8, "mean_bader_charge_e": -2.16}}}, "net_bader_charge_e_per_nm2": {"lower Ru": -7.1, "upper Cu2Al3": 7.1}}, "structure": {"about": "The relaxed slab. Its first 22 atoms and its next 20 are perfect crystal, which the lower and the upper lead continue.", "cell_A": [[7.1295, 0.0, 0.0], [-0.2555, 9.8601, 0.0], [0.0, 0.0, 32.0]], "atoms_A": [["Ru", -0.005, -0.002, 8.626], ["Ru", 2.564, 0.894, 8.626], ["Ru", 5.134, 1.791, 8.626], ["Ru", 0.574, 2.687, 8.626], ["Ru", 3.143, 3.583, 8.626], ["Ru", 5.712, 4.48, 8.626], ["Ru", 1.152, 5.376, 8.626], ["Ru", 3.721, 6.273, 8.626], ["Ru", 6.291, 7.169, 8.626], ["Ru", 1.73, 8.065, 8.626], ["Ru", 4.3, 8.962, 8.626], ["Ru", 5.83, 8.667, 6.5], ["Ru", 1.269, 9.563, 6.5], ["Ru", 4.094, 0.6, 6.5], ["Ru", 6.664, 1.496, 6.5], ["Ru", 2.103, 2.392, 6.5], ["Ru", 4.673, 3.289, 6.5], ["Ru", 0.113, 4.185, 6.5], ["Ru", 2.682, 5.082, 6.5], ["Ru", 5.251, 5.978, 6.5], ["Ru", 0.691, 6.874, 6.5], ["Ru", 3.26, 7.771, 6.5], ["Al", 5.303, 3.494, 23.357], ["Al", 5.175, 8.425, 23.357], ["Al", 3.003, 0.294, 23.357], ["Al", 2.876, 5.225, 23.357], ["Al", 0.601, 1.764, 23.357], ["Al", 0.473, 6.694, 23.357], ["Cu", 2.957, 2.715, 23.357], ["Cu", 2.829, 7.645, 23.357], ["Cu", 0.391, 9.204, 23.357], ["Cu", 0.519, 4.274, 23.357], ["Al", 1.738, 3.494, 25.404], ["Al", 1.61, 8.425, 25.404], ["Al", 6.568, 0.294, 25.404], ["Al", 6.44, 5.225, 25.404], ["Al", 4.165, 1.764, 25.404], ["Al", 4.038, 6.694, 25.404], ["Cu", 6.522, 2.715, 25.404], ["Cu", 6.394, 7.645, 25.404], ["Cu", 3.956, 9.204, 25.404], ["Cu", 4.084, 4.274, 25.404], ["Ru", 5.795, 8.687, 14.951], ["Ru", 1.246, 9.622, 14.953], ["Ru", 4.095, 0.585, 14.89], ["Ru", 6.668, 1.538, 14.907], ["Ru", 2.137, 2.363, 14.946], ["Ru", 4.717, 3.275, 14.961], ["Ru", 0.147, 4.16, 14.97], ["Ru", 2.709, 5.08, 15.032], ["Ru", 5.275, 5.992, 15.018], ["Ru", 0.679, 6.867, 15.02], ["Ru", 3.247, 7.811, 14.974], ["Ru", 6.863, 9.849, 12.862], ["Ru", 2.565, 0.882, 12.841], ["Ru", 5.133, 1.787, 12.854], ["Ru", 0.589, 2.684, 12.853], ["Ru", 3.15, 3.601, 12.914], ["Ru", 5.719, 4.488, 12.894], ["Ru", 1.171, 5.386, 12.906], ["Ru", 3.722, 6.268, 12.9], ["Ru", 6.299, 7.168, 12.906], ["Ru", 1.715, 8.055, 12.898], ["Ru", 4.297, 8.947, 12.832], ["Ru", 5.834, 8.659, 10.743], ["Ru", 1.265, 9.555, 10.746], ["Ru", 4.096, 0.598, 10.739], ["Ru", 6.666, 1.496, 10.749], ["Ru", 2.115, 2.4, 10.755], ["Ru", 4.676, 3.297, 10.761], ["Ru", 0.12, 4.194, 10.767], ["Ru", 2.686, 5.086, 10.766], ["Ru", 5.253, 5.979, 10.765], ["Ru", 0.69, 6.869, 10.761], ["Ru", 3.249, 7.756, 10.759], ["Al", 1.691, 3.676, 17.024], ["Al", 1.683, 8.27, 17.005], ["Al", 6.92, 0.245, 17.004], ["Al", 6.512, 5.244, 17.129], ["Al", 3.842, 1.824, 17.013], ["Al", 3.953, 6.676, 17.11], ["Cu", 6.397, 2.754, 17.171], ["Cu", 6.375, 7.627, 17.228], ["Cu", 4.113, 9.183, 17.161], ["Cu", 4.121, 4.301, 17.245], ["Al", 5.265, 3.487, 19.211], ["Al", 5.225, 8.434, 19.202], ["Al", 3.09, 0.314, 19.167], ["Al", 2.904, 5.246, 19.227], ["Al", 0.528, 1.746, 19.174], ["Al", 0.458, 6.683, 19.221], ["Cu", 2.859, 2.747, 19.194], ["Cu", 2.823, 7.691, 19.222], ["Cu", 0.503, 9.175, 19.189], ["Cu", 0.539, 4.235, 19.226], ["Al", 1.729, 3.476, 21.287], ["Al", 1.625, 8.442, 21.284], ["Al", 6.614, 0.298, 21.269], ["Al", 6.456, 5.228, 21.293], ["Al", 4.127, 1.76, 21.274], ["Al", 4.027, 6.694, 21.295], ["Cu", 6.494, 2.732, 21.267], ["Cu", 6.394, 7.663, 21.288], ["Cu", 3.993, 9.188, 21.261], ["Cu", 4.086, 4.258, 21.29]]}, "run_times": ["r²SCAN relaxation of a bulk crystal, in our DFT code (2 atoms): 7 s on 8 vCPUs (AMD EPYC).", "r²SCAN relaxation of a bulk crystal, in our DFT code (5 atoms): 21 s on 16 vCPUs (AMD EPYC).", "r²SCAN relaxation of the bulk crystals on their common plane lattice, in our DFT code (5 atoms): 314 s on 16 vCPUs (Intel Xeon).", "search for the stack's forms with the learned potentials PET-MAD-XS and PET-MAD, 2 runs (105 atoms): 495 to 512 s each on 16 vCPUs (AMD EPYC).", "r²SCAN relaxation of the stack, in our DFT code, 6 runs (105 atoms): 192 to 738 s each on 16 vCPUs (AMD EPYC, Intel Xeon).", "r²SCAN single point, in our DFT code, 4 runs (50 to 105 atoms): 211 to 2,352 s each on 16 vCPUs (AMD EPYC, Intel Xeon).", "r²SCAN relaxation of one of the parted halves, in our DFT code, 2 runs (50 to 55 atoms): 81 to 100 s each on 16 vCPUs (Intel Xeon).", "PBEsol relaxation of a bulk crystal, in our DFT code (2 atoms): 10 s on 8 vCPUs (AMD EPYC).", "PBEsol relaxation of a bulk crystal, in our DFT code (5 atoms): 71 s on 16 vCPUs (Intel Xeon).", "PBEsol single point, in our DFT code, 3 runs (50 to 105 atoms): 239 to 935 s each on 16 vCPUs (AMD EPYC, Intel Xeon).", "RPBE relaxation of a bulk crystal, in our DFT code (2 atoms): 7 s on 8 vCPUs (AMD EPYC).", "RPBE relaxation of a bulk crystal, in our DFT code (5 atoms): 80 s on 16 vCPUs (Intel Xeon).", "RPBE single point, in our DFT code, 3 runs (50 to 105 atoms): 276 to 1,090 s each on 16 vCPUs (AMD EPYC, Intel Xeon).", "r²SCAN transmission in our DFT code, 2 runs (210 atoms): 1,509 to 2,536 s each on 32 vCPUs (AMD EPYC, Intel Xeon).", "PBEsol transmission in our DFT code (210 atoms): 961 s on 32 vCPUs (Intel Xeon).", "LAK transmission in our DFT code (210 atoms): 1,439 s on 32 vCPUs (AMD EPYC)."]}